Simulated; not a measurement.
{"series": "S in place of C at the dislocations of 4H-SiC", "what_changes": "the dislocation", "about": "These values are gathered from the members' own records, and the series may have further members that aren't given here. A pair of members is compared in the methods that have both. The methods disagree on it if two put it in opposite orders, each by more than any stated margin, and it's otherwise too close to tell if one is within that margin. Signs are counted likewise. A percentage is null where the mean size is within the margin. Agreement between methods doesn't show that they're right.", "quantities": [{"quantity": "the binding energy at the best place found, with the Fermi level at mid-gap unless a note says otherwise, in eV (positive for attraction)", "methods_and_checks": ["Plane-wave PAW DFT, on periodic arrays of dislocations 1 to 4 nm apart. r²SCAN relaxed the structures, and the other methods are single points. This kind of calculation missed its small check against measurements. In Si, r²SCAN binds neutral O 44% and neutral B 90% more strongly than measured, and neutral Au 53% more weakly, though measurements average over sites. A weaker check of sites, mostly against images of nitride alloys, passed with 9 of 10: in eight cases in GaN, AlN and diamond (four from one experiment) r²SCAN puts the solute on the observed side of the core, as its size alone would, and in GaN it picks the dislocation that gathers more Al, but not the one that gathers more Mg. Binding energies in other hosts, and the charge levels, are unchecked."], "members": [{"member": "basal 30° Shockley partial (C core)", "note": "Its charge is 0 at the core and +2 in the perfect crystal.", "r²SCAN": 2.25, "HSE06": 1.84, "dielectric-dependent r²SCAN hybrid": 2.16}, {"member": "basal 30° Shockley partial (Si core)", "note": "Its charge is +2 at the core and +2 in the perfect crystal.", "r²SCAN": 0.83, "HSE06": 0.81, "dielectric-dependent r²SCAN hybrid": 0.85}, {"member": "basal 90° Shockley partial (C core; double period)", "note": "Its charge is +1 at the core and +2 in the perfect crystal. Its record lists doubts.", "r²SCAN": 1.61, "HSE06": 1.31, "dielectric-dependent r²SCAN hybrid": 1.6}, {"member": "basal 90° Shockley partial (C core; single period)", "note": "Its charge is +1 at the core and +2 in the perfect crystal. Its record lists doubts.", "r²SCAN": 1.8, "HSE06": 1.5, "dielectric-dependent r²SCAN hybrid": 1.79}, {"member": "basal 90° Shockley partial (Si core; double period)", "note": "Its charge is +2 at the core and +2 in the perfect crystal.", "r²SCAN": 1.32, "HSE06": 1.28, "dielectric-dependent r²SCAN hybrid": 1.35}, {"member": "basal 90° Shockley partial (Si core; single period)", "note": "Its charge is +2 at the core and +2 in the perfect crystal.", "r²SCAN": 1.31, "HSE06": 1.26, "dielectric-dependent r²SCAN hybrid": 1.34}, {"member": "Frank partial of vacancy type (C core)", "note": "Its charge is 0 at the core and +2 in the perfect crystal. Its record lists doubts.", "r²SCAN": 3.03, "HSE06": 2.68, "dielectric-dependent r²SCAN hybrid": 2.97}, {"member": "Frank partial of vacancy type (Si core)", "note": "Its charge is +2 at the core and +2 in the perfect crystal.", "r²SCAN": 1.79, "HSE06": 1.78, "dielectric-dependent r²SCAN hybrid": 1.85}, {"member": "threading edge (a-type) dislocation", "note": "Its charge is 0 at the core and +2 in the perfect crystal. In r²SCAN the clean cell would itself take up charge at that Fermi level, so the neutral line isn't the true reference there. Its record lists other doubts.", "r²SCAN": 4.49, "HSE06": 4.24, "dielectric-dependent r²SCAN hybrid": 4.38}], "agreement": {"margin": 0.03, "all methods": {"on_each_member's_sign": {"agree": 9, "disagree": 0}, "on_each_pair's_order": {"agree": 33, "disagree": 0, "too_close_to_tell": 3}}, "HSE06 against r²SCAN": {"on_each_member's_sign": {"agree": 9, "disagree": 0}, "on_each_pair's_order": {"agree": 33, "disagree": 0, "too_close_to_tell": 3}, "mean_difference": -0.192, "mean_absolute_difference_as_percent_of_the_mean_size": 9.4, "mean_absolute_difference_in_changes_between_members_as_percent_of_their_mean_size": 15.4}, "dielectric-dependent r²SCAN hybrid against r²SCAN": {"on_each_member's_sign": {"agree": 9, "disagree": 0}, "on_each_pair's_order": {"agree": 34, "disagree": 0, "too_close_to_tell": 2}, "mean_difference": -0.0156, "mean_absolute_difference_as_percent_of_the_mean_size": 2.3, "mean_absolute_difference_in_changes_between_members_as_percent_of_their_mean_size": 5.7}}}]}